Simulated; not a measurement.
{"material": "amorphous Al₀.₈Sn₀.₂O₁.₆ on GaN", "family": "amorphous insulators on GaN and silicon carbide", "design": {"channel": "GaN", "host": "Al", "guest": "Sn", "share": 0.2, "nitrogen": 0}, "what": "one periodic stack of amorphous Al₀.₈Sn₀.₂O₁.₆ and GaN(0001), with two interfaces", "formula": "Al40Ga120Sn10H18N120O89", "method": "Quenched from the melt with the learned potential PET-MAD, and partly relaxed in r²SCAN with the channel's inner planes held. The barriers use this stack's line-up, HSE06 edges for the channel, and dielectric-dependent PBE0 edges for the vibrating glass. The channel is two mirrored halves, whose backs are capped with hydrogen and face each other across a gap.", "check_against_measurements": {"summary": "Barriers for holes were compared with 18 photoemission values from three groups, mostly of simple oxides on GaN. A change of insulator within one group's values was 0.63 eV off, against 1.03 eV for predicting no change, but among the metal oxides alone it was hardly better than predicting no change. Barriers for electrons failed the same check (1.6 eV off, no better than no change), and oxynitrides, the interface's own dipole and the other properties are unchecked.", "properties": {"barrier for holes": {"bar": "missed, with an error in a change of 0.63 eV, where 0.5 was allowed and predicting no change gives 1.03", "least_change_taken_as_resolved": "0.65 eV"}}, "failed": {"barrier for electrons": "an error in a change of 1.63 eV, against a bar of 0.50 and 1.60 for predicting no change"}}, "known_limit": "Against 12 measured cases on GaN and SiC, ten of this method's conduction edges were within about 0.8 eV, as often high as low. MgO's was about 3 eV too low, and that of an oxide of Al and Ti 1.5 eV too high. So a change in the barrier for electrons between insulators was no better than predicting none.", "caveats": ["By our own rule, a cell is partly crystallised if its cations' strongest Bragg peak is over half a perfect crystal's. Glassy ones have 0.15 to 0.4 of it, and some lie between.", "The hybrid's gaps of these glasses can miss those of real films by about 2 eV either way. Silica's is 9.9 eV against a measured 8.9 (Afanas'ev and Stesmans, 2000), and MgO's barriers on GaN are 2.3 eV for holes and 0.1 for electrons, against a measured 1.2 and 2.8 (Supardan and colleagues, 2019)."], "against_photoemission": "This very pair wasn't compared. In the check's Al₂O₃ on GaN, the insulator's conduction edge over the channel's valence edge is 0.13 eV above the median of 3 series of measurements (whose values span 0.8 eV), and the barrier for holes is within 0.1 eV of the median of 2 series of measurements (whose values span 0.8 eV). This design may miss by another amount.", "quench_ps": 13.8, "partly_crystallised": false, "strongest_bragg_peak_of_the_cations": 0.188, "barriers_ev": {"electrons": 1.07, "holes": 1.26}, "r2scan_gap_at_one_k_point_ev": 1.992, "largest_force_left_ev_angstrom": 0.099, "structure_from_learned_potential": {"lattice_angstrom": [[9.567, 5.524, 0.0], [-9.567, 5.524, 0.0], [0.0, 0.0, 47.536]], "sites_fractional": [["Ga", 0.0034, 0.5013, 0.591], ["Ga", 0.1719, 0.8364, 0.5887], ["Ga", 0.9986, 0.9986, 0.5925], ["Ga", 0.1616, 0.3274, 0.5907], ["Ga", 0.3314, 0.6672, 0.5874], ["Ga", 0.3407, 0.1706, 0.5933], ["Ga", 0.4911, 0.497, 0.5904], ["Ga", 0.6637, 0.8228, 0.5923], ["Ga", 0.5008, 0.0002, 0.5907], ["Ga", 0.6708, 0.3324, 0.5908], ["Ga", 0.839, 0.6679, 0.5898], ["Ga", 0.8301, 0.1635, 0.5864], ["N", 0.1645, 0.6663, 0.5755], ["N", 0.3373, 0.0044, 0.5771], ["N", 0.1687, 0.1639, 0.5784], ["N", 0.3258, 0.4961, 0.5758], ["N", 0.5044, 0.8346, 0.5769], ["N", 0.5053, 0.337, 0.5774], ["N", 0.6664, 0.6596, 0.5771], ["N", 0.8298, 0.9918, 0.577], ["N", 0.6625, 0.1643, 0.5755], ["N", 0.8374, 0.5009, 0.5774], ["N", 0.0033, 0.836, 0.5771], ["N", 0.9983, 0.334, 0.5762], ["Ga", 0.1658, 0.6663, 0.535], ["Ga", 0.3345, 0.0016, 0.536], ["Ga", 0.1672, 0.1659, 0.5368], ["Ga", 0.3322, 0.4989, 0.5353], ["Ga", 0.5019, 0.8347, 0.5358], ["Ga", 0.5007, 0.3337, 0.5364], ["Ga", 0.6665, 0.6656, 0.536], ["Ga", 0.8328, 0.9974, 0.536], ["Ga", 0.6652, 0.1662, 0.5351], ["Ga", 0.8339, 0.4999, 0.536], ["Ga", 0.0004, 0.8343, 0.5359], ["Ga", 0.0007, 0.3344, 0.5354], ["N", 0.0, 0.5, 0.5221], ["N", 0.1667, 0.8333, 0.5221], ["N", 0.0, 0.0, 0.5221], ["N", 0.1667, 0.3333, 0.5221], ["N", 0.3333, 0.6667, 0.5221], ["N", 0.3333, 0.1667, 0.5221], ["N", 0.5, 0.5, 0.5221], ["N", 0.6667, 0.8333, 0.5221], ["N", 0.5, 0.0, 0.5221], ["N", 0.6667, 0.3333, 0.5221], ["N", 0.8333, 0.6667, 0.5221], ["N", 0.8333, 0.1667, 0.5221], ["Ga", 0.0, 0.5, 0.481], ["Ga", 0.1667, 0.8333, 0.481], ["Ga", 0.0, 0.0, 0.481], ["Ga", 0.1667, 0.3333, 0.481], ["Ga", 0.3333, 0.6667, 0.481], ["Ga", 0.3333, 0.1667, 0.481], ["Ga", 0.5, 0.5, 0.481], ["Ga", 0.6667, 0.8333, 0.481], ["Ga", 0.5, 0.0, 0.481], ["Ga", 0.6667, 0.3333, 0.481], ["Ga", 0.8333, 0.6667, 0.481], ["Ga", 0.8333, 0.1667, 0.481], ["N", 0.1667, 0.6667, 0.4675], ["N", 0.3333, 1.0, 0.4675], ["N", 0.1667, 0.1667, 0.4675], ["N", 0.3333, 0.5, 0.4675], ["N", 0.5, 0.8333, 0.4675], ["N", 0.5, 0.3333, 0.4675], ["N", 0.6667, 0.6667, 0.4675], ["N", 0.8333, 1.0, 0.4675], ["N", 0.6667, 0.1667, 0.4675], ["N", 0.8333, 0.5, 0.4675], ["N", 0.0, 0.8333, 0.4675], ["N", 1.0, 0.3333, 0.4675], ["Ga", 0.1667, 0.6667, 0.4263], ["Ga", 0.3333, 1.0, 0.4263], ["Ga", 0.1667, 0.1667, 0.4263], ["Ga", 0.3333, 0.5, 0.4263], ["Ga", 0.5, 0.8333, 0.4263], ["Ga", 0.5, 0.3333, 0.4263], ["Ga", 0.6667, 0.6667, 0.4263], ["Ga", 0.8333, 1.0, 0.4263], ["Ga", 0.6667, 0.1667, 0.4263], ["Ga", 0.8333, 0.5, 0.4263], ["Ga", 0.0, 0.8333, 0.4263], ["Ga", 1.0, 0.3333, 0.4263], ["N", 0.0, 0.5, 0.4129], ["N", 0.1667, 0.8333, 0.4129], ["N", 0.0, 0.0, 0.4129], ["N", 0.1667, 0.3333, 0.4129], ["N", 0.3333, 0.6667, 0.4129], ["N", 0.3333, 0.1667, 0.4129], ["N", 0.5, 0.5, 0.4129], ["N", 0.6667, 0.8333, 0.4129], ["N", 0.5, 0.0, 0.4129], ["N", 0.6667, 0.3333, 0.4129], ["N", 0.8333, 0.6667, 0.4129], ["N", 0.8333, 0.1667, 0.4129], ["Ga", 0.0, 0.5, 0.3717], ["Ga", 0.1667, 0.8333, 0.3717], ["Ga", 0.0, 0.0, 0.3717], ["Ga", 0.1667, 0.3333, 0.3717], ["Ga", 0.3333, 0.6667, 0.3717], ["Ga", 0.3333, 0.1667, 0.3717], ["Ga", 0.5, 0.5, 0.3717], ["Ga", 0.6667, 0.8333, 0.3717], ["Ga", 0.5, 0.0, 0.3717], ["Ga", 0.6667, 0.3333, 0.3717], ["Ga", 0.8333, 0.6667, 0.3717], ["Ga", 0.8333, 0.1667, 0.3717], ["N", 0.1667, 0.6667, 0.3582], ["N", 0.3333, 1.0, 0.3582], ["N", 0.1667, 0.1667, 0.3582], ["N", 0.3333, 0.5, 0.3582], ["N", 0.5, 0.8333, 0.3582], ["N", 0.5, 0.3333, 0.3582], ["N", 0.6667, 0.6667, 0.3582], ["N", 0.8333, 1.0, 0.3582], ["N", 0.6667, 0.1667, 0.3582], ["N", 0.8333, 0.5, 0.3582], ["N", 0.0, 0.8333, 0.3582], ["N", 1.0, 0.3333, 0.3582], ["H", 0.3333, 1.0, 0.3368], ["H", 0.1667, 0.1667, 0.3368], ["H", 0.3333, 0.5, 0.3368], ["H", 0.5, 0.8333, 0.3368], ["H", 0.6667, 0.6667, 0.3368], ["H", 0.6667, 0.1667, 0.3368], ["H", 0.8333, 0.5, 0.3368], ["H", 0.0, 0.8333, 0.3368], ["H", 1.0, 0.3333, 0.3368], ["Ga", 0.9977, 0.4941, 0.9992], ["Ga", 0.1657, 0.8296, 0.0013], ["Ga", 0.0045, 0.9969, 0.0017], ["Ga", 0.1704, 0.3358, 0.0026], ["Ga", 0.3343, 0.6654, 0.0011], ["Ga", 0.3321, 0.1616, 0.9976], ["Ga", 0.5048, 0.504, 0.001], ["Ga", 0.6649, 0.8355, 1.0], ["Ga", 0.4991, 0.0004, 0.0015], ["Ga", 0.6682, 0.3374, 0.9983], ["Ga", 0.8376, 0.6691, 0.0017], ["Ga", 0.839, 0.1662, 0.998], ["N", 0.165, 0.6607, 0.0131], ["N", 0.3324, 0.9997, 0.0142], ["N", 0.1708, 0.1677, 0.0132], ["N", 0.3382, 0.5021, 0.0146], ["N", 0.5003, 0.8335, 0.0143], ["N", 0.4979, 0.3311, 0.0122], ["N", 0.6705, 0.6715, 0.0136], ["N", 0.8344, 0.999, 0.0128], ["N", 0.6714, 0.1695, 0.0113], ["N", 0.8345, 0.4998, 0.0136], ["N", 0.0023, 0.8318, 0.0155], ["N", 0.9998, 0.3305, 0.014], ["Ga", 0.166, 0.6654, 0.0544], ["Ga", 0.3331, 0.0005, 0.0548], ["Ga", 0.1681, 0.1668, 0.0545], ["Ga", 0.3344, 0.5006, 0.0553], ["Ga", 0.5003, 0.8333, 0.055], ["Ga", 0.4994, 0.3323, 0.0538], ["Ga", 0.6674, 0.6677, 0.0548], ["Ga", 0.8333, 0.0002, 0.0543], ["Ga", 0.6682, 0.1678, 0.0537], ["Ga", 0.8336, 0.4997, 0.0545], ["Ga", 0.0003, 0.833, 0.0556], ["Ga", 0.9993, 0.3329, 0.0547], ["N", 0.0, 0.5, 0.0681], ["N", 0.1667, 0.8333, 0.0681], ["N", 0.0, 0.0, 0.0681], ["N", 0.1667, 0.3333, 0.0681], ["N", 0.3333, 0.6667, 0.0681], ["N", 0.3333, 0.1667, 0.0681], ["N", 0.5, 0.5, 0.0681], ["N", 0.6667, 0.8333, 0.0681], ["N", 0.5, 0.0, 0.0681], ["N", 0.6667, 0.3333, 0.0681], ["N", 0.8333, 0.6667, 0.0681], ["N", 0.8333, 0.1667, 0.0681], ["Ga", 0.0, 0.5, 0.1093], ["Ga", 0.1667, 0.8333, 0.1093], ["Ga", 0.0, 0.0, 0.1093], ["Ga", 0.1667, 0.3333, 0.1093], ["Ga", 0.3333, 0.6667, 0.1093], ["Ga", 0.3333, 0.1667, 0.1093], ["Ga", 0.5, 0.5, 0.1093], ["Ga", 0.6667, 0.8333, 0.1093], ["Ga", 0.5, 0.0, 0.1093], ["Ga", 0.6667, 0.3333, 0.1093], ["Ga", 0.8333, 0.6667, 0.1093], ["Ga", 0.8333, 0.1667, 0.1093], ["N", 0.1667, 0.6667, 0.1227], ["N", 0.3333, 1.0, 0.1227], ["N", 0.1667, 0.1667, 0.1227], ["N", 0.3333, 0.5, 0.1227], ["N", 0.5, 0.8333, 0.1227], ["N", 0.5, 0.3333, 0.1227], ["N", 0.6667, 0.6667, 0.1227], ["N", 0.8333, 1.0, 0.1227], ["N", 0.6667, 0.1667, 0.1227], ["N", 0.8333, 0.5, 0.1227], ["N", 0.0, 0.8333, 0.1227], ["N", 1.0, 0.3333, 0.1227], ["Ga", 0.1667, 0.6667, 0.1639], ["Ga", 0.3333, 1.0, 0.1639], ["Ga", 0.1667, 0.1667, 0.1639], ["Ga", 0.3333, 0.5, 0.1639], ["Ga", 0.5, 0.8333, 0.1639], ["Ga", 0.5, 0.3333, 0.1639], ["Ga", 0.6667, 0.6667, 0.1639], ["Ga", 0.8333, 1.0, 0.1639], ["Ga", 0.6667, 0.1667, 0.1639], ["Ga", 0.8333, 0.5, 0.1639], ["Ga", 0.0, 0.8333, 0.1639], ["Ga", 1.0, 0.3333, 0.1639], ["N", 0.0, 0.5, 0.1774], ["N", 0.1667, 0.8333, 0.1774], ["N", 0.0, 0.0, 0.1774], ["N", 0.1667, 0.3333, 0.1774], ["N", 0.3333, 0.6667, 0.1774], ["N", 0.3333, 0.1667, 0.1774], ["N", 0.5, 0.5, 0.1774], ["N", 0.6667, 0.8333, 0.1774], ["N", 0.5, 0.0, 0.1774], ["N", 0.6667, 0.3333, 0.1774], ["N", 0.8333, 0.6667, 0.1774], ["N", 0.8333, 0.1667, 0.1774], ["Ga", 0.0, 0.5, 0.2185], ["Ga", 0.1667, 0.8333, 0.2185], ["Ga", 0.0, 0.0, 0.2185], ["Ga", 0.1667, 0.3333, 0.2185], ["Ga", 0.3333, 0.6667, 0.2185], ["Ga", 0.3333, 0.1667, 0.2185], ["Ga", 0.5, 0.5, 0.2185], ["Ga", 0.6667, 0.8333, 0.2185], ["Ga", 0.5, 0.0, 0.2185], ["Ga", 0.6667, 0.3333, 0.2185], ["Ga", 0.8333, 0.6667, 0.2185], ["Ga", 0.8333, 0.1667, 0.2185], ["N", 0.1667, 0.6667, 0.232], ["N", 0.3333, 1.0, 0.232], ["N", 0.1667, 0.1667, 0.232], ["N", 0.3333, 0.5, 0.232], ["N", 0.5, 0.8333, 0.232], ["N", 0.5, 0.3333, 0.232], ["N", 0.6667, 0.6667, 0.232], ["N", 0.8333, 1.0, 0.232], ["N", 0.6667, 0.1667, 0.232], ["N", 0.8333, 0.5, 0.232], ["N", 0.0, 0.8333, 0.232], ["N", 1.0, 0.3333, 0.232], ["H", 0.3333, 1.0, 0.2535], ["H", 0.1667, 0.1667, 0.2535], ["H", 0.3333, 0.5, 0.2535], ["H", 0.5, 0.8333, 0.2535], ["H", 0.6667, 0.6667, 0.2535], ["H", 0.6667, 0.1667, 0.2535], ["H", 0.8333, 0.5, 0.2535], ["H", 0.0, 0.8333, 0.2535], ["H", 1.0, 0.3333, 0.2535], ["O", 0.803, 0.1394, 0.6242], ["Sn", 0.8884, 0.5525, 0.8823], ["O", 0.1497, 0.3578, 0.722], ["O", 0.0549, 0.8552, 0.682], ["O", 0.8585, 0.8652, 0.9242], ["O", 0.06, 0.6793, 0.8094], ["Al", 0.7408, 0.608, 0.7862], ["Al", 0.3581, 0.8353, 0.6466], ["O", 0.4584, 0.5401, 0.7281], ["Al", 0.0755, 0.6684, 0.7693], ["O", 0.2738, 0.628, 0.8219], ["O", 0.507, 0.6761, 0.915], ["O", 0.2331, 0.7811, 0.6758], ["O", 0.2584, 0.5162, 0.667], ["O", 0.5011, 0.8278, 0.8709], ["O", 0.1501, 0.4677, 0.9182], ["O", 0.0315, 0.5246, 0.6315], ["O", 0.5801, 0.2538, 0.7265], ["O", 0.2065, 0.3968, 0.8669], ["O", 0.6793, 0.2484, 0.676], ["O", 0.411, 0.0036, 0.8677], ["O", 0.6823, 0.5304, 0.9194], ["O", 0.8835, 0.1626, 0.9593], ["Al", 0.1891, 0.8547, 0.7041], ["O", 0.3407, 0.6893, 0.6254], ["O", 0.3813, 0.3034, 0.6849], ["Al", 0.3119, 0.9565, 0.9438], ["O", 0.8866, 0.6088, 0.7654], ["Al", 0.355, 0.8384, 0.8837], ["Al", 0.6648, 0.1725, 0.7093], ["O", 0.0528, 0.1775, 0.9236], ["O", 0.5963, 0.4244, 0.7751], ["O", 0.6975, 0.9954, 0.7679], ["O", 0.9298, 0.7091, 0.8587], ["O", 0.7122, 0.7712, 0.8628], ["O", 0.4193, 0.2747, 0.842], ["O", 0.8287, 0.39, 0.9116], ["Al", 0.6166, 0.8134, 0.7577], ["O", 0.3229, 0.4719, 0.7764], ["O", 0.0008, 0.4835, 0.8598], ["Al", 0.8412, 0.5028, 0.9415], ["Al", 0.3194, 0.6296, 0.7878], ["O", 0.1994, 0.8357, 0.627], ["Al", 0.0244, 0.3353, 0.9436], ["O", 0.6472, 0.845, 0.9594], ["O", 0.466, 0.968, 0.9638], ["O", 0.4578, 0.7927, 0.7747], ["Al", 0.4538, 0.3609, 0.6483], ["O", 0.4252, 0.4801, 0.6278], ["Al", 0.6262, 0.657, 0.7064], ["O", 0.7441, 0.2626, 0.7749], ["O", 0.3866, 0.2067, 0.6301], ["Al", 0.4804, 0.833, 0.9451], ["O", 0.1863, 0.8565, 0.7732], ["Al", 0.1499, 0.3976, 0.7601], ["O", 0.0136, 0.9801, 0.9637], ["Al", 0.9818, 0.2319, 0.707], ["O", 0.9812, 0.08, 0.692], ["Al", 0.4471, 0.645, 0.6473], ["O", 0.4885, 0.508, 0.8663], ["Al", 0.5456, 0.6933, 0.8748], ["O", 0.6725, 0.3814, 0.9608], ["Sn", 0.2773, 0.0613, 0.7618], ["O", 0.7294, 0.0389, 0.6709], ["Al", 0.0991, 0.4273, 0.6491], ["O", 0.1571, 0.8283, 0.9631], ["O", 0.3557, 0.6727, 0.9619], ["O", 0.5248, 0.227, 0.9124], ["O", 0.689, 0.5456, 0.7169], ["O", 0.8485, 0.6783, 0.9626], ["Al", 0.4141, 0.2187, 0.7138], ["O", 0.2131, 0.6816, 0.8734], ["Al", 0.4704, 0.4661, 0.7607], ["Al", 0.9328, 0.9011, 0.6955], ["O", 0.2863, 0.0303, 0.7186], ["O", 0.6269, 0.6651, 0.7702], ["O", 0.1723, 0.9544, 0.92], ["Al", 0.3251, 0.3447, 0.864], ["Sn", 0.3258, 0.4477, 0.6976], ["O", 0.9582, 0.4485, 0.9611], ["Al", 0.5461, 0.3651, 0.9331], ["O", 0.9647, 0.6576, 0.9202], ["O", 0.8672, 0.6841, 0.6297], ["Sn", 0.0774, 0.878, 0.8073], ["O", 0.7148, 0.3131, 0.6274], ["Al", 0.9173, 0.0319, 0.9417], ["O", 0.6388, 0.4793, 0.6524], ["Al", 0.8263, 0.177, 0.7625], ["Sn", 0.9276, 0.1142, 0.6509], ["Al", 0.6721, 0.2612, 0.8927], ["O", 0.7738, 0.7696, 0.6801], ["O", 0.3725, 0.8606, 0.9203], ["O", 0.1776, 0.3727, 0.9646], ["Sn", 0.8879, 0.6461, 0.7227], ["O", 0.5719, 0.0046, 0.8205], ["Sn", 0.6859, 0.6946, 0.9375], ["Al", 0.5811, 0.4326, 0.8473], ["O", 0.1032, 0.2978, 0.6281], ["Al", 0.1413, 0.493, 0.8809], ["O", 0.5124, 0.588, 0.6767], ["O", 0.092, 0.709, 0.7278], ["O", 0.6861, 0.559, 0.823], ["Al", 0.7171, 0.6704, 0.6488], ["O", 0.9812, 0.3008, 0.6733], ["O", 0.3637, 0.2681, 0.7458], ["O", 0.6929, 0.132, 0.8781], ["Al", 0.5949, 0.9042, 0.6925], ["O", 0.2607, 0.1771, 0.881], ["O", 0.6941, 0.3992, 0.8677], ["Al", 0.3239, 0.094, 0.8565], ["O", 0.6306, 0.812, 0.72], ["O", 0.5018, 0.0013, 0.631], ["O", 0.4675, 0.0937, 0.7742], ["Al", 0.6678, 0.1366, 0.6458], ["Al", 0.012, 0.8214, 0.94], ["O", 0.8281, 0.2017, 0.7241], ["O", 0.6299, 0.7431, 0.6291], ["O", 0.333, 0.1323, 0.9583], ["Al", 0.8009, 0.7234, 0.8404], ["Al", 0.6035, 0.2741, 0.7644], ["O", 0.1577, 0.5632, 0.7672], ["O", 0.1834, 0.9571, 0.8408], ["Sn", 0.2213, 0.1538, 0.922], ["O", 0.5176, 0.5388, 0.9623], ["O", 0.8696, 0.7898, 0.8061], ["O", 0.9186, 0.8379, 0.7292], ["Al", 0.7522, 0.4143, 0.6593], ["O", 0.0013, 0.2481, 0.7683], ["O", 0.9702, 0.9853, 0.6311], ["O", 0.5373, 0.0001, 0.7107], ["Al", 0.1341, 0.6316, 0.8371], ["Sn", 0.0416, 0.7078, 0.6527], ["O", 0.3754, 0.3572, 0.9252], ["O", 0.4732, 0.7975, 0.6678], ["Al", 0.5426, 0.982, 0.7858], ["Al", 0.5758, 0.0056, 0.8559], ["O", 0.1478, 0.066, 0.7884], ["Sn", 0.3375, 0.5097, 0.9385], ["O", 0.8973, 0.5539, 0.6786]]}, "structure_after_r2scan": {"lattice_angstrom": [[9.567, 5.524, 0.0], [-9.567, 5.524, 0.0], [0.0, 0.0, 47.536]], "sites_fractional": [["Ga", 0.0035, 0.503, 0.5909], ["Ga", 0.1716, 0.8381, 0.5887], ["Ga", 0.9984, 0.0006, 0.5925], ["Ga", 0.1617, 0.3294, 0.5908], ["Ga", 0.3314, 0.669, 0.5874], ["Ga", 0.3404, 0.1723, 0.5934], ["Ga", 0.4907, 0.4985, 0.5905], ["Ga", 0.6637, 0.8246, 0.5921], ["Ga", 0.5009, 0.0018, 0.5906], ["Ga", 0.671, 0.3341, 0.5906], ["Ga", 0.8386, 0.6696, 0.5898], ["Ga", 0.8299, 0.1652, 0.5864], ["N", 0.1647, 0.6681, 0.5755], ["N", 0.3374, 0.006, 0.5771], ["N", 0.1685, 0.1658, 0.5785], ["N", 0.3259, 0.4982, 0.576], ["N", 0.5045, 0.8362, 0.5769], ["N", 0.5051, 0.3387, 0.5775], ["N", 0.6663, 0.6613, 0.5771], ["N", 0.8298, 0.9937, 0.577], ["N", 0.6627, 0.166, 0.5755], ["N", 0.8377, 0.5028, 0.5774], ["N", 0.003, 0.8378, 0.5772], ["N", 0.9983, 0.3354, 0.5762], ["Ga", 0.1658, 0.6664, 0.5351], ["Ga", 0.3346, 0.0019, 0.536], ["Ga", 0.1673, 0.1662, 0.5368], ["Ga", 0.3321, 0.4991, 0.5354], ["Ga", 0.502, 0.8349, 0.5358], ["Ga", 0.5007, 0.334, 0.5364], ["Ga", 0.6664, 0.6657, 0.536], ["Ga", 0.8327, 0.9977, 0.536], ["Ga", 0.6651, 0.1664, 0.5351], ["Ga", 0.834, 0.5002, 0.5361], ["Ga", 0.0004, 0.8346, 0.5359], ["Ga", 0.0008, 0.3347, 0.5354], ["N", 0.0, 0.5, 0.5221], ["N", 0.1667, 0.8333, 0.5221], ["N", 0.0, 0.0, 0.5221], ["N", 0.1667, 0.3333, 0.5221], ["N", 0.3333, 0.6667, 0.5221], ["N", 0.3333, 0.1667, 0.5221], ["N", 0.5, 0.5, 0.5221], ["N", 0.6667, 0.8333, 0.5221], ["N", 0.5, 0.0, 0.5221], ["N", 0.6667, 0.3333, 0.5221], ["N", 0.8333, 0.6667, 0.5221], ["N", 0.8333, 0.1667, 0.5221], ["Ga", 0.0, 0.5, 0.481], ["Ga", 0.1667, 0.8333, 0.481], ["Ga", 0.0, 0.0, 0.481], ["Ga", 0.1667, 0.3333, 0.481], ["Ga", 0.3333, 0.6667, 0.481], ["Ga", 0.3333, 0.1667, 0.481], ["Ga", 0.5, 0.5, 0.481], ["Ga", 0.6667, 0.8333, 0.481], ["Ga", 0.5, 0.0, 0.481], ["Ga", 0.6667, 0.3333, 0.481], ["Ga", 0.8333, 0.6667, 0.481], ["Ga", 0.8333, 0.1667, 0.481], ["N", 0.1667, 0.6667, 0.4675], ["N", 0.3333, 1.0, 0.4675], ["N", 0.1667, 0.1667, 0.4675], ["N", 0.3333, 0.5, 0.4675], ["N", 0.5, 0.8333, 0.4675], ["N", 0.5, 0.3333, 0.4675], ["N", 0.6667, 0.6667, 0.4675], ["N", 0.8333, 1.0, 0.4675], ["N", 0.6667, 0.1667, 0.4675], ["N", 0.8333, 0.5, 0.4675], ["N", 0.0, 0.8333, 0.4675], ["N", 1.0, 0.3333, 0.4675], ["Ga", 0.1667, 0.6667, 0.4263], ["Ga", 0.3333, 1.0, 0.4263], ["Ga", 0.1667, 0.1667, 0.4263], ["Ga", 0.3333, 0.5, 0.4263], ["Ga", 0.5, 0.8333, 0.4263], ["Ga", 0.5, 0.3333, 0.4263], ["Ga", 0.6667, 0.6667, 0.4263], ["Ga", 0.8333, 1.0, 0.4263], ["Ga", 0.6667, 0.1667, 0.4263], ["Ga", 0.8333, 0.5, 0.4263], ["Ga", 0.0, 0.8333, 0.4263], ["Ga", 1.0, 0.3333, 0.4263], ["N", 0.0, 0.5, 0.4129], ["N", 0.1667, 0.8333, 0.4129], ["N", 0.0, 0.0, 0.4129], ["N", 0.1667, 0.3333, 0.4129], ["N", 0.3333, 0.6667, 0.4129], ["N", 0.3333, 0.1667, 0.4129], ["N", 0.5, 0.5, 0.4129], ["N", 0.6667, 0.8333, 0.4129], ["N", 0.5, 0.0, 0.4129], ["N", 0.6667, 0.3333, 0.4129], ["N", 0.8333, 0.6667, 0.4129], ["N", 0.8333, 0.1667, 0.4129], ["Ga", 0.0, 0.5, 0.3717], ["Ga", 0.1667, 0.8333, 0.3717], ["Ga", 0.0, 0.0, 0.3717], ["Ga", 0.1667, 0.3333, 0.3717], ["Ga", 0.3333, 0.6667, 0.3717], ["Ga", 0.3333, 0.1667, 0.3717], ["Ga", 0.5, 0.5, 0.3717], ["Ga", 0.6667, 0.8333, 0.3717], ["Ga", 0.5, 0.0, 0.3717], ["Ga", 0.6667, 0.3333, 0.3717], ["Ga", 0.8333, 0.6667, 0.3717], ["Ga", 0.8333, 0.1667, 0.3717], ["N", 0.1667, 0.6667, 0.3582], ["N", 0.3333, 1.0, 0.3582], ["N", 0.1667, 0.1667, 0.3582], ["N", 0.3333, 0.5, 0.3582], ["N", 0.5, 0.8333, 0.3582], ["N", 0.5, 0.3333, 0.3582], ["N", 0.6667, 0.6667, 0.3582], ["N", 0.8333, 1.0, 0.3582], ["N", 0.6667, 0.1667, 0.3582], ["N", 0.8333, 0.5, 0.3582], ["N", 0.0, 0.8333, 0.3582], ["N", 1.0, 0.3333, 0.3582], ["H", 0.3333, 1.0, 0.3368], ["H", 0.1667, 0.1667, 0.3368], ["H", 0.3333, 0.5, 0.3368], ["H", 0.5, 0.8333, 0.3368], ["H", 0.6667, 0.6667, 0.3368], ["H", 0.6667, 0.1667, 0.3368], ["H", 0.8333, 0.5, 0.3368], ["H", 0.0, 0.8333, 0.3368], ["H", 1.0, 0.3333, 0.3368], ["Ga", 0.9963, 0.4931, 0.9993], ["Ga", 0.1641, 0.8288, 0.0012], ["Ga", 0.003, 0.9963, 0.0016], ["Ga", 0.1691, 0.3353, 0.0026], ["Ga", 0.333, 0.6654, 0.0011], ["Ga", 0.3306, 0.1604, 0.9977], ["Ga", 0.5031, 0.5033, 0.0008], ["Ga", 0.663, 0.835, 1.0], ["Ga", 0.4972, 0.9991, 0.0012], ["Ga", 0.6667, 0.3374, 0.9979], ["Ga", 0.8361, 0.669, 0.0015], ["Ga", 0.8374, 0.1652, 0.998], ["N", 0.1638, 0.6602, 0.0131], ["N", 0.3311, 0.9987, 0.0141], ["N", 0.1694, 0.167, 0.0131], ["N", 0.337, 0.5018, 0.0145], ["N", 0.499, 0.833, 0.0144], ["N", 0.4968, 0.3309, 0.012], ["N", 0.6687, 0.6707, 0.0135], ["N", 0.8331, 0.9983, 0.0128], ["N", 0.6698, 0.1691, 0.011], ["N", 0.8333, 0.4997, 0.0134], ["N", 0.0011, 0.8314, 0.0154], ["N", 0.9984, 0.3296, 0.014], ["Ga", 0.1658, 0.6654, 0.0544], ["Ga", 0.3328, 0.0003, 0.0547], ["Ga", 0.1679, 0.1667, 0.0545], ["Ga", 0.3342, 0.5007, 0.0552], ["Ga", 0.5, 0.8333, 0.055], ["Ga", 0.4992, 0.3323, 0.0538], ["Ga", 0.6672, 0.6677, 0.0547], ["Ga", 0.8331, 0.0001, 0.0543], ["Ga", 0.6679, 0.1678, 0.0535], ["Ga", 0.8334, 0.4997, 0.0544], ["Ga", 0.0002, 0.8329, 0.0555], ["Ga", 0.9991, 0.3328, 0.0547], ["N", 0.0, 0.5, 0.0681], ["N", 0.1667, 0.8333, 0.0681], ["N", 0.0, 0.0, 0.0681], ["N", 0.1667, 0.3333, 0.0681], ["N", 0.3333, 0.6667, 0.0681], ["N", 0.3333, 0.1667, 0.0681], ["N", 0.5, 0.5, 0.0681], ["N", 0.6667, 0.8333, 0.0681], ["N", 0.5, 0.0, 0.0681], ["N", 0.6667, 0.3333, 0.0681], ["N", 0.8333, 0.6667, 0.0681], ["N", 0.8333, 0.1667, 0.0681], ["Ga", 0.0, 0.5, 0.1093], ["Ga", 0.1667, 0.8333, 0.1093], ["Ga", 0.0, 0.0, 0.1093], ["Ga", 0.1667, 0.3333, 0.1093], ["Ga", 0.3333, 0.6667, 0.1093], ["Ga", 0.3333, 0.1667, 0.1093], ["Ga", 0.5, 0.5, 0.1093], ["Ga", 0.6667, 0.8333, 0.1093], ["Ga", 0.5, 0.0, 0.1093], ["Ga", 0.6667, 0.3333, 0.1093], ["Ga", 0.8333, 0.6667, 0.1093], ["Ga", 0.8333, 0.1667, 0.1093], ["N", 0.1667, 0.6667, 0.1227], ["N", 0.3333, 1.0, 0.1227], ["N", 0.1667, 0.1667, 0.1227], ["N", 0.3333, 0.5, 0.1227], ["N", 0.5, 0.8333, 0.1227], ["N", 0.5, 0.3333, 0.1227], ["N", 0.6667, 0.6667, 0.1227], ["N", 0.8333, 1.0, 0.1227], ["N", 0.6667, 0.1667, 0.1227], ["N", 0.8333, 0.5, 0.1227], ["N", 0.0, 0.8333, 0.1227], ["N", 1.0, 0.3333, 0.1227], ["Ga", 0.1667, 0.6667, 0.1639], ["Ga", 0.3333, 1.0, 0.1639], ["Ga", 0.1667, 0.1667, 0.1639], ["Ga", 0.3333, 0.5, 0.1639], ["Ga", 0.5, 0.8333, 0.1639], ["Ga", 0.5, 0.3333, 0.1639], ["Ga", 0.6667, 0.6667, 0.1639], ["Ga", 0.8333, 1.0, 0.1639], ["Ga", 0.6667, 0.1667, 0.1639], ["Ga", 0.8333, 0.5, 0.1639], ["Ga", 0.0, 0.8333, 0.1639], ["Ga", 1.0, 0.3333, 0.1639], ["N", 0.0, 0.5, 0.1774], ["N", 0.1667, 0.8333, 0.1774], ["N", 0.0, 0.0, 0.1774], ["N", 0.1667, 0.3333, 0.1774], ["N", 0.3333, 0.6667, 0.1774], ["N", 0.3333, 0.1667, 0.1774], ["N", 0.5, 0.5, 0.1774], ["N", 0.6667, 0.8333, 0.1774], ["N", 0.5, 0.0, 0.1774], ["N", 0.6667, 0.3333, 0.1774], ["N", 0.8333, 0.6667, 0.1774], ["N", 0.8333, 0.1667, 0.1774], ["Ga", 0.0, 0.5, 0.2185], ["Ga", 0.1667, 0.8333, 0.2185], ["Ga", 0.0, 0.0, 0.2185], ["Ga", 0.1667, 0.3333, 0.2185], ["Ga", 0.3333, 0.6667, 0.2185], ["Ga", 0.3333, 0.1667, 0.2185], ["Ga", 0.5, 0.5, 0.2185], ["Ga", 0.6667, 0.8333, 0.2185], ["Ga", 0.5, 0.0, 0.2185], ["Ga", 0.6667, 0.3333, 0.2185], ["Ga", 0.8333, 0.6667, 0.2185], ["Ga", 0.8333, 0.1667, 0.2185], ["N", 0.1667, 0.6667, 0.232], ["N", 0.3333, 1.0, 0.232], ["N", 0.1667, 0.1667, 0.232], ["N", 0.3333, 0.5, 0.232], ["N", 0.5, 0.8333, 0.232], ["N", 0.5, 0.3333, 0.232], ["N", 0.6667, 0.6667, 0.232], ["N", 0.8333, 1.0, 0.232], ["N", 0.6667, 0.1667, 0.232], ["N", 0.8333, 0.5, 0.232], ["N", 0.0, 0.8333, 0.232], ["N", 1.0, 0.3333, 0.232], ["H", 0.3333, 1.0, 0.2535], ["H", 0.1667, 0.1667, 0.2535], ["H", 0.3333, 0.5, 0.2535], ["H", 0.5, 0.8333, 0.2535], ["H", 0.6667, 0.6667, 0.2535], ["H", 0.6667, 0.1667, 0.2535], ["H", 0.8333, 0.5, 0.2535], ["H", 0.0, 0.8333, 0.2535], ["H", 1.0, 0.3333, 0.2535], ["O", 0.803, 0.1439, 0.6241], ["Sn", 0.8816, 0.5502, 0.8824], ["O", 0.1486, 0.3623, 0.7222], ["O", 0.0523, 0.8582, 0.6823], ["O", 0.8552, 0.8647, 0.924], ["O", 0.0554, 0.6818, 0.8097], ["Al", 0.7377, 0.6132, 0.7867], ["Al", 0.3575, 0.8388, 0.6468], ["O", 0.458, 0.5447, 0.7283], ["Al", 0.074, 0.6735, 0.7695], ["O", 0.2673, 0.6286, 0.8217], ["O", 0.5006, 0.6802, 0.9156], ["O", 0.2326, 0.7868, 0.6759], ["O", 0.2574, 0.5202, 0.6672], ["O", 0.4924, 0.8264, 0.8704], ["O", 0.1458, 0.4654, 0.9183], ["O", 0.0309, 0.5277, 0.6314], ["O", 0.5779, 0.2597, 0.7265], ["O", 0.2027, 0.3993, 0.8668], ["O", 0.6783, 0.2523, 0.676], ["O", 0.4013, 0.0015, 0.8672], ["O", 0.6742, 0.5328, 0.9181], ["O", 0.8809, 0.1605, 0.9591], ["Al", 0.1883, 0.8598, 0.7041], ["O", 0.3411, 0.6932, 0.6254], ["O", 0.3783, 0.3066, 0.6851], ["Al", 0.3078, 0.9527, 0.9439], ["O", 0.8851, 0.6167, 0.7658], ["Al", 0.3471, 0.8375, 0.8835], ["Al", 0.6626, 0.178, 0.7095], ["O", 0.0506, 0.1758, 0.9234], ["O", 0.5943, 0.4307, 0.7752], ["O", 0.6936, 0.0009, 0.7678], ["O", 0.9227, 0.7081, 0.8593], ["O", 0.7057, 0.7732, 0.863], ["O", 0.4138, 0.2766, 0.8423], ["O", 0.8228, 0.3875, 0.9115], ["Al", 0.6133, 0.8187, 0.7578], ["O", 0.3202, 0.4772, 0.7763], ["O", 0.9942, 0.4819, 0.8598], ["Al", 0.8422, 0.4996, 0.9418], ["Al", 0.3163, 0.6343, 0.7877], ["O", 0.1977, 0.8368, 0.6269], ["Al", 0.022, 0.3321, 0.9436], ["O", 0.6427, 0.8417, 0.9596], ["O", 0.4608, 0.9621, 0.9637], ["O", 0.4538, 0.7973, 0.7744], ["Al", 0.4517, 0.3635, 0.6485], ["O", 0.4236, 0.4826, 0.6279], ["Al", 0.6252, 0.6627, 0.7065], ["O", 0.741, 0.2685, 0.7745], ["O", 0.3832, 0.2093, 0.6302], ["Al", 0.4754, 0.8277, 0.9443], ["O", 0.1881, 0.8609, 0.774], ["Al", 0.1474, 0.4016, 0.7602], ["O", 0.0106, 0.9786, 0.9636], ["Al", 0.9804, 0.2367, 0.7072], ["O", 0.9805, 0.0849, 0.6922], ["Al", 0.4466, 0.6488, 0.6475], ["O", 0.4831, 0.5099, 0.8667], ["Al", 0.5398, 0.6948, 0.8752], ["O", 0.6716, 0.3841, 0.9603], ["Sn", 0.2735, 0.0645, 0.762], ["O", 0.7281, 0.0425, 0.6707], ["Al", 0.0982, 0.4313, 0.6493], ["O", 0.1525, 0.8251, 0.963], ["O", 0.3513, 0.6701, 0.9619], ["O", 0.5199, 0.228, 0.9129], ["O", 0.6893, 0.5534, 0.7173], ["O", 0.8447, 0.6783, 0.9624], ["Al", 0.4103, 0.2227, 0.7142], ["O", 0.2052, 0.6803, 0.8735], ["Al", 0.4691, 0.4733, 0.7611], ["Al", 0.9317, 0.9064, 0.6956], ["O", 0.2833, 0.0345, 0.7189], ["O", 0.624, 0.6712, 0.7706], ["O", 0.1691, 0.9526, 0.92], ["Al", 0.3204, 0.3459, 0.8647], ["Sn", 0.3251, 0.4528, 0.698], ["O", 0.9564, 0.4456, 0.9612], ["Al", 0.5444, 0.3692, 0.933], ["O", 0.9602, 0.6544, 0.9203], ["O", 0.8666, 0.6876, 0.6297], ["Sn", 0.0714, 0.8799, 0.8069], ["O", 0.7125, 0.3158, 0.6275], ["Al", 0.9154, 0.031, 0.9415], ["O", 0.6373, 0.4827, 0.6525], ["Al", 0.8237, 0.1827, 0.7627], ["Sn", 0.9271, 0.1191, 0.6509], ["Al", 0.6652, 0.2595, 0.8927], ["O", 0.7729, 0.774, 0.6801], ["O", 0.368, 0.8591, 0.9199], ["O", 0.1753, 0.3699, 0.9646], ["Sn", 0.8873, 0.6542, 0.7232], ["O", 0.566, 0.0065, 0.8203], ["Sn", 0.6828, 0.6949, 0.9377], ["Al", 0.5759, 0.434, 0.8477], ["O", 0.1023, 0.3019, 0.6282], ["Al", 0.1353, 0.4927, 0.8811], ["O", 0.5109, 0.5917, 0.6769], ["O", 0.0903, 0.7155, 0.7282], ["O", 0.6812, 0.5608, 0.8235], ["Al", 0.7166, 0.6737, 0.6489], ["O", 0.9809, 0.305, 0.6735], ["O", 0.3608, 0.2714, 0.7463], ["O", 0.6834, 0.1287, 0.8783], ["Al", 0.5934, 0.9098, 0.6925], ["O", 0.2555, 0.1774, 0.8814], ["O", 0.6876, 0.3972, 0.8677], ["Al", 0.3172, 0.0959, 0.8565], ["O", 0.6278, 0.8166, 0.7201], ["O", 0.5011, 0.0045, 0.631], ["O", 0.4647, 0.0999, 0.7744], ["Al", 0.6673, 0.1406, 0.6458], ["Al", 0.0083, 0.8191, 0.94], ["O", 0.8263, 0.2079, 0.7241], ["O", 0.6289, 0.7451, 0.6291], ["O", 0.3283, 0.1288, 0.9585], ["Al", 0.7958, 0.7254, 0.8411], ["Al", 0.6003, 0.2801, 0.7645], ["O", 0.1548, 0.5674, 0.767], ["O", 0.1747, 0.9655, 0.8403], ["Sn", 0.2199, 0.1526, 0.9223], ["O", 0.514, 0.5352, 0.9619], ["O", 0.8641, 0.7911, 0.8068], ["O", 0.9164, 0.8451, 0.7295], ["Al", 0.7507, 0.4176, 0.6592], ["O", 0.9985, 0.2528, 0.7684], ["O", 0.9686, 0.99, 0.6309], ["O", 0.5352, 0.006, 0.7103], ["Al", 0.1268, 0.6294, 0.8369], ["Sn", 0.0404, 0.7112, 0.6528], ["O", 0.3713, 0.3569, 0.925], ["O", 0.4723, 0.8015, 0.6679], ["Al", 0.5382, 0.9865, 0.7855], ["Al", 0.5673, 0.0046, 0.8557], ["O", 0.1347, 0.0633, 0.7867], ["Sn", 0.3332, 0.5082, 0.9385], ["O", 0.896, 0.5574, 0.6785]]}, "definitions": "The barrier for holes is the channel's valence edge less the insulator's, and that for electrons is the insulator's conduction edge less the channel's. By our own rule, the glass's valence edge passes over one filled level for every 20 anions, which in oxides usually puts it 0.2 to 0.7 eV under the highest, and with nitrogen can put it further. Its conduction edge passes over up to as many empty levels that are spread over fewer than ten atoms.", "run_times": ["r²SCAN and HSE06 on the channel's crystal (4 atoms): 11 s on 16 vCPUs (Intel Xeon).", "melt, quench and vibrations of the glass with PET-MAD, 6 runs (117 atoms): 1,785 to 2,084 s each on 4 vCPUs (AMD EPYC, Intel Xeon).", "r²SCAN relaxation of the glass in the DFT code, 6 runs (117 atoms): 78 to 272 s each on 16 vCPUs (AMD EPYC).", "levels of the glass in the DFT code, once with HSE06 and twice with dielectric-dependent PBE0, 6 runs (117 atoms): 164 to 583 s each on 16 vCPUs (AMD EPYC, Intel Xeon).", "melt and quench of the insulator on the channel with PET-MAD, 10 runs (307 atoms): 689 to 3,049 s each on 16 vCPUs (AMD EPYC, Intel Xeon).", "r²SCAN relaxation of the stack in the DFT code, 10 runs (397 atoms): 289 to 475 s each on 16 vCPUs (AMD EPYC, Intel Xeon)."]}